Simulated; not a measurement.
{"formula": "V5Si3", "space_group": "I4/mcm", "property": "an error bar on a formation energy", "method": {"name": "BEEF-vdW's ensemble, starting from the crystal as relaxed in r²SCAN", "program": "VASP 6.6.1", "settings": {"compare": "elements"}, "run_in": "BEEF-vdW", "as_run": ["Energies in BEEF-vdW, by VASP. Each spread is one standard deviation over its ensemble of functionals, with the structures and densities held.", "The crystal was relaxed again in BEEF-vdW, without spin, as its ground state had no moments, and its volume grew by 1.5%."], "by_quantity": ["formation energy: BEEF-vdW, with its ensemble's spread"], "in_general": "The crystal, its elements and competing phases are relaxed in BEEF-vdW, which has an ensemble of variants (Wellendorff et al., 2012). All variants are GGAs with the same dispersion, so their spread misses shared errors. Of our 124 nonmagnetic compounds, 65% had a measured enthalpy within one spread. BEEF-vdW's formation enthalpies averaged 0.18 eV per atom too shallow for insulators, 0.12 for carbides, nitrides and borides, and about right for intermetallics. VASP gives the energies, their parts, forces and stresses, and ASE makes the ensemble's members from the parts. Our own scripts step the structures to their minima, take differences between phases, and work out the members' spread and shares."}, "notes": ["Energies in BEEF-vdW, by VASP. Each spread is one standard deviation over its ensemble of functionals, with the structures and densities held.", "It wasn't set against any competing phase."], "values": {"formation_energy_in_BEEF-vdW_in_eV_per_atom": -0.579, "spread_of_the_formation_energy_over_BEEF-vdW's_ensemble_in_eV_per_atom": 0.169}, "structure": {"cell": {"a": 9.351, "c": 4.697}, "sites": [["V", "4b", 0, 0.5, 0.25], ["V", "16k", 0.0745, 0.2246, 0], ["Si", "4a", 0, 0, 0.25], ["Si", "8h", 0.1659, 0.6659, 0]], "relaxed_in": "r²SCAN", "starting_structure": "a measured one from the Crystallography Open Database"}, "notes_on_the_results": {"notes": ["The crystal was relaxed again in BEEF-vdW, without spin, as its ground state had no moments, and its volume grew by 1.5%.", "Formation energy: −0.579 eV per atom, with a spread of 0.169, from bcc V (space group Im-3m) and Si (space group Fd-3m)."], "on_the_method": {"uncertainty_of_the_calculation": {"formation energy": "0.17 eV per atom"}}}, "run_times": {"this_calculation": ["VASP, BEEF-vdW single point, 2 runs (16 atoms): 1.8 min (24 k-points, light settings) and 2.5 min (320 k-points) on 32 vCPUs (AMD EPYC).", "The learned potential PET-OMat, finite-difference Hessian to precondition DFT's relaxation (16 atoms): 9 s on 4 vCPUs (AMD EPYC).", "VASP, BEEF-vdW relaxation (16 atoms, 160 k-points, 3 steps): 3.9 min on 32 vCPUs (Intel Xeon).", "VASP, BEEF-vdW single point with its error ensemble (16 atoms, 320 k-points): 2.7 min on 32 vCPUs (AMD EPYC).", "VASP, BEEF-vdW single point with its error ensemble, 2 runs: 22 s (1 atom, 20×20×20 k-mesh) and 25 s (2 atoms, 8×8×8 k-mesh) on 16 vCPUs (AMD EPYC).", "Together these used 6.0 vCPU-hours."]}}